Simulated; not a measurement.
{"formula": "Hf2ZnAl", "space_group": "Amm2", "property": "plasma frequency and Fermi velocity", "method": {"name": "r²SCAN", "program": "The DFT code and BoltzTraP2 26.3.1", "known_error": "In our tests on 28 metals, its plasma frequencies missed the measured ones by 13% in the median and were mostly too high, most of all in the magnets Fe and FeSn, at 1.7 and 2.6 times the measured."}, "notes": ["BoltzTraP2 interpolated the bands from 478 irreducible k-points. The sums over the Fermi surface are at 300 K, without spin–orbit coupling. The plasma frequency is Drude's, unscreened. All electrons are taken to have one mean free path λ, which isn't calculated. Correlations that make electrons heavier are left out."], "values": {"plasma_frequency_eV": 4.72, "rms_fermi_velocity_1e5_m_per_s": 5.2, "resistivity_times_mean_free_path_1e-16_ohm_m2": 11.9, "lowest_plasma_frequency_eV": 3.66, "highest_plasma_frequency_eV": 6.29, "resistivity_times_mean_free_path_along_best_axis_1e-16_ohm_m2": 7.1, "resistivity_times_mean_free_path_along_worst_axis_1e-16_ohm_m2": 19.5}, "structure": {"cell": {"a": 4.142, "b": 3.288, "c": 10.861}, "sites": [["Hf", "2a", 0, 0, 0], ["Hf", "2b", 0.5, 0, 0.3331], ["Zn", "2a", 0, 0, 0.7361], ["Al", "2b", 0.5, 0, 0.6011]], "relaxed_in": "r²SCAN", "starting_structure": "a calculated one from the Alexandria database"}, "ground_state": {"method": "r²SCAN", "program": "dft", "energy_above_hull_meV_per_atom": 31, "magnetic_order": "none"}, "notes_on_the_results": {"notes": ["The plasma frequency is 6.29 eV along b, 3.73 along a and 3.66 along c, with a root mean square of 4.72. On their own k-mesh, these sums have 0.58 states per eV and atom at the Fermi level.", "The resistivity times λ is 7.10 × 10⁻¹⁶ Ω m² along b, 16.9 along a and 19.5 along c, with a harmonic mean of 11.9."]}, "run_times": {"this_property": ["r²SCAN single point with band energies, 3 runs (4 atoms, 576 k-points): from 18 s (bands at 192 k-points) to 25 s (bands at 478 k-points) on 4 vCPUs, summing to 65 s.", "BoltzTraP2, band interpolation and Boltzmann transport, 2 runs (4 atoms, 4 bands): 5 s (478 irreducible k-points) and 6 s (192 irreducible k-points) on 4 vCPUs (AMD EPYC).", "Together these used 5.1 vCPU-minutes."]}}